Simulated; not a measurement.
{"formula": "CeAuBr6", "space_group": "C2/m", "property": "relaxed structure and formation energy", "method": {"name": "r²SCAN+rVV10", "program": "dft", "known_error": "On crystals of molecules or chains in our tests, it missed measured formation enthalpies by 0.07 eV per atom and volumes by 3% on average. Its competing phases and elements may have used any of our builds. Put on one zero, their energies agreed within 0.13 meV per atom in nine of ten, but about one magnetic run in fifty ended in another state."}, "notes": ["The values with spin–orbit coupling rest on a further run, with no atom moved and the spins started along c. All the others leave it out.", "The hull is built from a list of measured and predicted phases of these elements, in the same method. Most of those were relaxed by a learned potential and then loosely by DFT, which in a few left the potential's cell as it was.", "In our tests the cohesive energies of 22 transition metals missed by 0.4 eV per atom on average, and a compound carries its elements' errors in proportion.", "A label such as Br1 counts that element's sites, in the structure's order.", "The formation energy is relative to fcc Ce, fcc Au and solid Br₂.", "Our list of phases has no other structure of this formula, so none was compared.", "r²SCAN leaves the 4f electron of trivalent Ce at the Fermi level, which can make an insulator a metal. A partly filled 4f shell has several states in r²SCAN, and a calculation can end in one that is up to 0.1 eV per atom above the lowest.", "Its gap is called direct or indirect in the zone of the magnetic cell, which is twice as large as the crystal's primitive cell and folds its bands.", "Without a U, the gap in r²SCAN+rVV10 of a compound with moments on an open d shell can be several times too narrow.", "r²SCAN+rVV10 can choose the wrong magnetic order, or give one to a crystal that really has none."], "caution": "Some of these results are doubtful; see the notes after them.", "structure": {"cell": {"a": 6.876, "b": 11.236, "c": 6.899, "beta": 99.72}, "sites": [["Ce", "2a", 0, 0, 0], ["Au", "2c", 0, 0, 0.5], ["Br", "4i", 0.3567, 0, 0.2379], ["Br", "8j", 0.1414, 0.1657, 0.7417]], "relaxed_in": "r²SCAN+rVV10", "before_relaxation": {"source": "a calculated one from the Alexandria database", "space_group": "C2/m", "cell": {"a": 7.656, "b": 11.892, "c": 7.197, "beta": 102.56}, "sites": [["Ce", "2a", 0, 0, 0], ["Au", "2c", 0, 0, 0.5], ["Br", "4i", 0.3355, 0, 0.2216], ["Br", "8j", 0.1076, 0.1594, 0.7479]]}}, "values": {"formation_energy_eV_per_atom": -1.088, "energy_above_hull_meV_per_atom": 90, "cohesive_energy_eV_per_atom": 3.22, "band_gap_eV": 0.22, "gap_is_direct": false, "least_direct_gap_eV": 0.29, "density_g_per_cm3": 5.16, "volume_Å3_per_atom": 32.84, "magnetic_order": "antiferromagnetic", "kind_of_order_is_decided_in_this_method": true, "net_moment_μB_per_formula_unit": 0.0, "formation_energy_with_spin_orbit_eV_per_atom": -1.087, "band_gap_with_spin_orbit_eV": 0.22, "dimensions_of_bonding": 1, "is_polar": false, "nearest_neighbours_Å": {"Au–Br": 2.58, "Ce–Br": 2.71}, "neighbours": {"Ce": "6 Br (2 at 2.71 and 4 at 2.86 Å) and 2 Au at 3.45 Å [CeBr₆ octahedron, angles 81 to 99°]", "Au": "6 Br (4 at 2.58 and 2 at 3.28 Å) and 2 Ce at 3.45 Å [AuBr₄ square]", "Br1": "1 Ce at 2.71 Å and 1 Au at 3.28 Å", "Br2": "1 Au at 2.58 Å and 1 Ce at 2.86 Å"}, "lowest_mixture_of_other_formulas": [{"formula": "AuBr3", "space_group": "P2_1/c", "share_of_atoms": 0.5, "formation_energy_eV_per_atom": -0.172, "structure_is_from": "the Materials Project"}, {"formula": "CeBr3", "space_group": "P6_3/m", "share_of_atoms": 0.5, "formation_energy_eV_per_atom": -2.185, "structure_is_from": "the Materials Project"}], "energy_above_that_mixture_meV_per_atom": 90}, "notes_on_the_results": {"notes": ["DFT reaches this structure both by itself and after a learned potential has taken the relaxation's first steps. No distortion of lower symmetry was looked for, except any that an order of spins or orbitals brings, so the crystal may be unstable against one.", "Through its 6 Br, Ce shares faces with 2 Au. Through its 6 Br, Au shares faces with 2 Ce.", "The strongest bonds, judged by their lengths, form chains, and the shortest contact between those is Br–Br at 3.76 Å.", "Spin–orbit coupling changes the gap by at most a third, and on average narrows the direct gaps by under a third of the least one, so the bands are taken not to be inverted by it.", "Its Ce comes out tetravalent, with no moment, which is doubtful in a compound without N, O, F or Cl: in our tests Ce was trivalent in all 30 such compounds that had a gap and a measured structure, though most of their formulas ask for that. So the real crystal, if it exists, may have moments on Ce, and then a narrower gap or none, whatever the method's usual error."]}, "run_times": {"relaxation_and_ground_state": ["The learned potential PET-MAD, first guess at the structure, which DFT may not use (8 atoms): 11 s on 4 vCPUs (Intel Xeon).", "r²SCAN+rVV10 single point, 3 runs (8 atoms): from 16 s (5×5×5 k-mesh, light settings) to 20 s (30 k-points, spin-polarised) on 4 vCPUs (Intel Xeon), summing to 56 s.", "r²SCAN+rVV10 single point, 17 runs (spin-polarised): from 5 s (8 atoms, 144 k-points, light settings) to 38 s (16 atoms, 64 k-points, light settings) on 16 vCPUs, summing to 4.1 min.", "r²SCAN+rVV10 relaxation, 8 runs (spin-polarised): from 7 s (8 atoms, 36 k-points, 2 steps) to 2.0 min (16 atoms, 180 k-points, 6 steps) on 16 vCPUs (Intel Xeon), summing to 7.2 min.", "r²SCAN+rVV10 single point with band energies, 4 runs (16 atoms, spin-polarised): from 18 s (36 k-points, bands at 12 k-points) to 62 s (180 k-points, bands at 51 k-points) on 16 vCPUs (Intel Xeon), summing to 2.8 min.", "r²SCAN+rVV10+SOC single point with band energies, 2 runs (16 atoms, 36 k-points): 36 s (bands at 12 k-points) and 86 s (with a search for the band edges over many further k-points) on 16 vCPUs (Intel Xeon).", "Together these used 4.4 vCPU-hours."]}}